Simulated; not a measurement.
{"formula": "K3Mn2Br3Cl4", "space_group": "Immm", "property": "electric field gradients and quadrupole couplings", "method": {"name": "r²SCAN+U+rVV10 (U = 1.7 eV on Mn)", "program": "dft", "known_error": "In our tests on 74 crystals, none a known magnet or with a U, 83 quadrupole couplings lay typically 10% from the measured ones, but small ones can be far off, and in four salts with nearly degenerate d orbitals Fe's Mössbauer splittings were mostly 1.6 to 3 times too large."}, "notes": ["The gradients are for atoms at rest. Vzz is the tensor's principal value of largest size. A coupling is the size of eQVzz/h, for the isotope's tabulated quadrupole moment Q (Stone, IAEA, INDC(NDS)-0833, 2021). A site's number counts its element's sites in the structure's order.", "The gradients are those of the magnetic state, whose order, uneven filling of the orbitals or slight distortion can give a site a gradient or an asymmetry that the structure's symmetry forbids. Where it makes a site's atoms differ, the largest is given. An NQR line leaves out the hyperfine field of that order, which would split it.", "The remaining notes are on the crystal's structure and ground state.", "In our tests on five chlorides and bromides, the gap in r²SCAN with a U was up to 1.5 eV too narrow.", "r²SCAN+U+rVV10 can choose the wrong magnetic order, or give one to a crystal that really has none."], "values": {"sites": {"K1": {"Vzz_1e21_V_per_m2": -0.43, "asymmetry": 0.66, "isotope": "39K", "quadrupole_coupling_size_MHz": 0.63, "highest_NQR_line_MHz": 0.337}, "K2": {"Vzz_1e21_V_per_m2": -1.18, "asymmetry": 0.06, "isotope": "39K", "quadrupole_coupling_size_MHz": 1.71, "highest_NQR_line_MHz": 0.858}, "Mn": {"Vzz_1e21_V_per_m2": 1.51, "asymmetry": 0.32, "isotope": "55Mn", "quadrupole_coupling_size_MHz": 12.0, "highest_NQR_line_MHz": 3.54}, "Br1": {"Vzz_1e21_V_per_m2": 18.7, "asymmetry": 0.04, "isotope": "79Br", "quadrupole_coupling_size_MHz": 139, "highest_NQR_line_MHz": 69.7}, "Br2": {"Vzz_1e21_V_per_m2": 17.7, "asymmetry": 0.06, "isotope": "79Br", "quadrupole_coupling_size_MHz": 132, "highest_NQR_line_MHz": 66.1}, "Cl1": {"Vzz_1e21_V_per_m2": 5.66, "asymmetry": 0.2, "Vzz_axis": "along c (towards a neighbouring Mn)", "isotope": "35Cl", "quadrupole_coupling_size_MHz": 11.2, "highest_NQR_line_MHz": 5.63}, "Cl2": {"Vzz_1e21_V_per_m2": 9.73, "asymmetry": 0.15, "Vzz_axis": "along a (towards a neighbouring Mn)", "isotope": "35Cl", "quadrupole_coupling_size_MHz": 19.2, "highest_NQR_line_MHz": 9.65}}}, "structure": {"cell": {"a": 4.989, "b": 5.295, "c": 26.014}, "sites": [["K", "2a", 0, 0, 0], ["K", "4i", 0, 0, 0.1826], ["Mn", "4i", 0, 0, 0.3942], ["Br", "2c", 0.5, 0.5, 0], ["Br", "4j", 0.5, 0, 0.0973], ["Cl", "4i", 0, 0, 0.2998], ["Cl", "4j", 0.5, 0, 0.3975]], "relaxed_in": "r²SCAN+U+rVV10 (U = 1.7 eV on Mn)", "starting_structure": "a calculated one from the Alexandria database"}, "ground_state": {"method": "r²SCAN+U+rVV10", "program": "dft", "energy_above_hull_meV_per_atom": 45, "magnetic_order": "antiferromagnetic"}, "notes_on_the_results": {"notes": ["By Löwdin's projections, Cl1's p orbital along the axis of Vzz holds 1.85 electrons, and the two across it 1.95 each on average; Cl2's p orbital along the axis of Vzz holds 1.81 electrons, and the two across it 1.95 each on average. These counts move charge from anions to cations, so they compare only between sites with like neighbours, and to about 0.03 electron. In our tests an imbalance of under 0.2 electron followed the gradient poorly."]}, "run_times": {"this_property": ["r²SCAN+U+rVV10 single point with electric field gradients (24 atoms, 60 k-points, spin-polarised): 85 s on 16 vCPUs (Intel Xeon).", "r²SCAN+U+rVV10 single point (24 atoms, 60 k-points, spin-polarised): 51 s on 16 vCPUs (Intel Xeon).", "Together these used 36 vCPU-minutes."]}}